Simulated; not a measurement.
{"formula": "CrTiVTe4", "space_group": "Cm", "property": "magnetic moments under pressure", "method": {"name": "r²SCAN, from cells of slightly less and more volume with the shape and atoms relaxed, at 0 K", "program": "dft", "known_error": "In our tests of r²SCAN on three strongly magnetic metals, the net moment's fall with pressure was within 12% of the measured one in two of them, but three times too small in YFe₂, and in 29 crystals whose d ln m/d ln V was 1 or more, another meta-GGA found no magnetic order in half, and typically differed by a factor of two in the rest."}, "notes": ["The values leave out spin–orbit coupling.", "The remaining notes are on the crystal's structure and ground state.", "r²SCAN can give a metal moments that are too large, or that the real one lacks, and can choose the wrong order."], "values": {"log_moment_slope_with_log_volume": 0.23, "hydrostatic_bulk_modulus_GPa": 51.3}, "structure": {"cell": {"a": 14.322, "b": 4.009, "c": 7.003, "beta": 118.08}, "sites": [["Cr", "2a", 0, 0, 0], ["Ti", "2a", 0.4854, 0, 0.4496], ["V", "2a", 0.7372, 0, 0.7216], ["Te", "2a", 0.1091, 0, 0.7552], ["Te", "2a", 0.3698, 0, 0.6913], ["Te", "2a", 0.6218, 0, 0.268], ["Te", "2a", 0.8608, 0, 0.1694]], "relaxed_in": "r²SCAN", "starting_structure": "a calculated one, made by putting other elements into a structure from the Materials Project or the Crystallography Open Database and relaxing it with the learned potential PET-OMat"}, "ground_state": {"method": "r²SCAN", "program": "dft", "energy_above_hull_meV_per_atom": 22, "magnetic_order": "ferromagnetic"}, "notes_on_the_results": {"notes": ["With 2% less and more volume (steps of 0.02 in ln V), and the shape and atoms relaxed, in the same magnetic order, the pressure changes by +1.08 and −0.98 GPa, which is a bulk modulus of 51.3 GPa. Each 1% of volume changes a by 0.44%, b by 0.25% and c by 0.35%, and the angles too.", "The integral of the spin density's size, which is 1.21 μB per atom, changes by −0.45% when squeezed and by +0.48% when stretched, so d ln m/d ln V is 0.23. The net moment changes by +0.002 and −0.001 μB per formula unit."]}, "run_times": {"this_property": ["r²SCAN relaxation in a fixed cell, 9 runs (7 atoms, 480 k-points, spin-polarised): from 64 s (3 steps) to 2.5 min (4 steps) on 16 vCPUs (Intel Xeon), summing to 15 min."]}}